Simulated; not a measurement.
{"formula": "Fe2SbAs3", "space_group": "Pm", "property": "magnetocrystalline anisotropy and orbital moments", "method": {"name": "r²SCAN with spin–orbit coupling, in the projected form, by second variation, summed by tetrahedra, without the spins' canting", "program": "dft", "known_error": "On 20 ferromagnetic metals in our tests, given their measured structures and orders, it had the measured easy direction for 16 and the anisotropy constant within a factor of two for 10, but another order can reverse its sign. r²SCAN has no unique form for spins that can tilt. On 60 random magnets with small cells, in the DFT code but with smearing, older PAW data and coarser k-meshes, the spin–orbit part in its multicollinear form, which we trust less, differed from the projected form's by a median of 21%, and had the other sign for 6."}, "notes": ["The anisotropy is for 0 K, and includes the dipolar energy. We haven't tested the orbital moments against measurements.", "The remaining notes are on the crystal's structure and ground state.", "r²SCAN puts the magnetic metals Cr, Fe and Co too low in energy beside many of their compounds, so one that has been made can seem unstable, most of all where that element is among its competing phases.", "r²SCAN can give a metal moments that are too large, or that the real one lacks, and can choose the wrong order."], "caution": "The crystal's structure or ground state is in some doubt; see the notes after the results.", "structure": {"cell": {"a": 5.26, "b": 3.178, "c": 6.168, "beta": 90.99}, "sites": [["Fe", "1a", 0, 0, 0], ["Fe", "1b", 0.4694, 0.5, 0.5182], ["Sb", "1a", 0.8109, 0, 0.3695], ["As", "1a", 0.1839, 0, 0.6618], ["As", "1b", 0.3071, 0.5, 0.1337], ["As", "1b", 0.6845, 0.5, 0.8793]], "relaxed_in": "r²SCAN", "starting_structure": "a calculated one from the Open Quantum Materials Database"}, "values": {"anisotropy_constant_MJ_per_m3": 0.27, "anisotropy_energy_meV_per_magnetic_atom": 0.086, "easy_axis": "[−0.08 0 1]", "hard_axis": "b", "direction_is_clear_of_the_k_point_error": true, "spin_magnetisation_T": 0.1, "orbital_moments_μB": {"spins along [−0.08 0 1]": {"Fe1": 0.024, "Fe2": 0.062}, "spins along [1 0 0.07]": {"Fe1": 0.033, "Fe2": 0.055}}}, "ground_state": {"method": "r²SCAN", "program": "dft", "energy_above_hull_meV_per_atom": 61, "magnetic_order": "ferrimagnetic", "kind_of_order_is_decided_in_this_method": false}, "notes_on_the_results": {"notes": ["In the calculated order, spins are parallel out to 3.18 Å, and opposed in all of the Fe1–Fe2 pairs at 4.21 Å and in all at 4.31 Å. An element's sites are numbered as they come in the structure. The real crystal's pattern can be another.", "Spin–orbit coupling is added to the collinear state by second variation. In r²SCAN the spin moments within atomic spheres are Fe1 −1.09, Fe2 1.93 μB.", "The easiest direction is [−0.08 0 1]. Spins along [1 0 0.07] cost 0.086 meV per magnetic atom more, and along b, the hardest, 0.152. The barrier between the first two is K = 0.267 MJ/m³, to within about 0.017 from the k-points and how they are summed.", "In meV per magnetic atom, the energy along [1 0 0.07] less that along [−0.08 0 1] is made of +0.092 from spin–orbit coupling in second variation with smearing, −0.003 from removing the smearing and −0.003 from the dipolar fields between the atoms (without a sample's shape). Half the change in each element's spin–orbit energy is Fe +0.123, Sb −0.025, As −0.008. That splits what two elements cause together equally between them, and would add up to the first part if second order were exact.", "Orbital moments are means over a site's atoms, projected on orthogonalised (Löwdin) atomic orbitals, in second variation, and positive where parallel to the atom's spin.", "The anisotropy field 2|K|/M would be 6.4 T and the hardness 5.52, but no field, magnetic hardness or energy product is given as a value where μ₀M is under 0.2 T.", "The dipolar part is summed over the spin density of the run without spin–orbit coupling. It leaves out each atom's field on itself, taking an atom to be all the points that lie nearest to it. With touching spheres as the atoms, it would be −0.004 meV per magnetic atom, in place of −0.003.", "In its projected form, r²SCAN sees the spin density only along the direction that is being tested, so a tilt of the spins away from that direction has no exchange field. Symmetry lets the spins cant when they lie along some of these directions. The projected form leaves out the energy of that canting, which can exceed the whole anisotropy, and reverse its sign.", "The finest k-mesh has 9,720 points. The directions' energies are summed on it by tetrahedra, which have no smearing but converge more slowly with the k-mesh. The density, the spin and orbital moments and the elements' shares have a Gaussian smearing of 0.1 eV. The PAW data and the cutoff, of 561 eV, are the defaults of the DFT code.", "The remaining notes are on the crystal's structure and ground state.", "The magnetic order is undecided, since the lowest states are too close to rank with confidence."]}, "run_times": {"this_property": ["r²SCAN single point (6 atoms, 360 k-points, spin-polarised): 70 s on 4 vCPUs (Intel Xeon).", "NumPy and SciPy, dipolar sum over the spin density: 4 s on 4 vCPUs (Intel Xeon).", "r²SCAN single point with force-theorem magnetic anisotropy, continued from the converged state, 2 runs (6 atoms, 360 k-points, spin-polarised): 8.5 min (2,880-point k-mesh for the non-self-consistent bands) and 18 min (9,720-point k-mesh for the non-self-consistent bands) on 4 vCPUs (Intel Xeon).", "Together these used 1.9 vCPU-hours."]}}